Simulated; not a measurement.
{"material": "amorphous ZrSiO₄", "defect": "Nb in place of Zr", "method": "These results are calculated by density functional theory, in the hybrid HSE06 unless a key names another functional. The film is modelled by 6 periodic cells, with no surface, which were chosen from 8 for a low energy, a wide gap and few dangling bonds. First the learned potential PET-MAD-S 1.6 quenched them from the melt at about 70 K/ps, with springs to keep hot anions from pairing. r²SCAN then aged each by keeping whichever of over 100 local disturbances lowered it, and r²SCAN+rVV10 relaxed it to zero stress. Plain r²SCAN then relaxed its atoms once more. Each site is a random Zr atom of a cell. The film only relaxes about the defect, and isn't melted or annealed with it, so an impurity that was there during growth may be bonded otherwise. Our plane-wave PAW DFT code relaxed each charge at fixed volume and spin, first in r²SCAN (500 eV) from distorted starts and from the neighbouring charges' structures, and then in HSE06 (450 eV) from the best of those, at Γ. Spin–orbit coupling and zero-point motion are left out. Charged cells have Kumagai and Oba's correction, and vertical levels that of Gake et al., both in our own code, with the film's dielectric constants from perturbation theory in r²SCAN, at Γ in one to three of its cells.", "known_error": "In our tests, mostly on vacancies, H and main-group guests in oxides and nitrides, a site's thermodynamic level in HSE06 moved by 0.05 eV in VASP at the same structures (root mean square), by 0.2 in a cell four times as large, and by 0.2 with 60% more starts, which moved a mean of six sites by 0.1. Most hardly moved, and a few by 1 eV or more. Those starts moved HSE06's vertical levels by 0.4 eV, and formation energies in both HSE06 and r²SCAN by 0.2, apart from two sites in Si₃N₄. Where we compared them, HSE06's gaps of such cells lay from about 1.5 eV under measured ones (SiO₂ and AlN) to about 1 over (Nb₂O₅), so whether a level near an edge is in a real film's gap isn't settled.", "check_against_measurements": "In HSE06, eleven vertical levels in amorphous oxides were 0.9 eV from measured absorption, photoemission and detrapping energies (root mean square), which misses our bar of 0.6, though an absorption also has the attraction that these leave out. The error in a change was 1.2 eV, against 2.1 for predicting none. HSE06's thermodynamic levels in two silicate glasses failed against redox potentials in melts: under 80% of pairs were in order, and changes were worse than predicting none. A melt compensates each charge and these cells don't, and the errors follow the defect's charge, by about 1 eV for each unit.", "definitions": "A level is the Fermi level at which two relaxed charges are equal in energy, whatever barrier lies between them. A vertical level keeps the atoms of its first charge, and has no attraction between electron and hole. Each method's edges are its own highest filled and lowest empty levels of the same cell with nothing added. They can be tail states, and they and the film's own traps can lie on the miscoordinated atoms that a fast quench leaves. U is the level at which a charge gains an electron less that at which it loses one. It is given only at sites where every carrier is on or beside the defect, and the spin on the Nb changes in both steps with no bond between anions made or broken, so its mean needn't be the difference of the mean levels. A carrier counts as spread if under about half of it lies in a sphere of 15 atoms' volume. So small a cell can't hold a shallow, hydrogen-like state. A state with no unpaired electron is spin-restricted. Each method has its own state of each charge, which is the lowest that it found, except that one with a spread carrier has to be 0.7 eV lower to count, and one with a carrier trapped elsewhere 0.5 eV. Charges that weren't tried can be lower, as the film itself can trap further carriers. A bond is any contact within 0.45 Å of the covalent radii's sum that no third atom bridges at over 80°. Formation energies have the Fermi level at the method's own valence edge, and exchange atoms with bcc Nb and ω-Zr. They leave out what the glass itself gained, where undoing the defect shows a gain. If the Nb held all the change, its formal valence would be the charge plus 4. An atom's spin or share is that in its Voronoi cell.", "charges_tried": ["+1", "0", "−1"], "site": "2 of 6", "place_angstrom": [0.59, 4.82, 2.38], "bonds_of_the_Zr_that_was_there_in_r2scan": "O at 1.93, O at 2.11, O at 2.16, O at 2.19, O at 2.22, O at 2.23 Å", "the_host_cells_atoms_by_number_of_bonds_in_r2scan": {"O": {"2": 32, "3": 39, "4": 1}, "Si": {"4": 18}, "Zr": {"5": 3, "6": 7, "7": 8}}, "structure_before_relaxing_made_from_the_r2scan_host": {"lattice_angstrom": [[11.028, 0.114, 0.381], [0.112, 11.26, 0.017], [0.367, 0.01, 11.612]], "positions_angstrom": {"O1": [5.9, 6.84, 2.68], "O2": [11.51, 11.15, 10.94], "O3": [-0.08, 6.08, 7.48], "O4": [7.45, 10.49, 5.19], "O5": [1.99, 9.55, 8.91], "O6": [4.42, 2.88, 4.65], "O7": [8.17, 1.47, 6.29], "O8": [6.18, 8.03, 11.2], "O9": [11.1, 9.07, 1.96], "O10": [3.85, 5.33, 5.72], "O11": [1.14, 10.84, 6.61], "O12": [5.14, 4.31, 2.47], "O13": [6.89, -0.25, 10.3], "O14": [5.23, 5.64, 10.82], "O15": [6.33, 10.91, 7.71], "O16": [4.76, 4.67, 8.41], "O17": [9.39, 10.22, 3.48], "O18": [1.28, 6.15, 5.4], "O19": [2.7, 10.31, 11.41], "O20": [9.18, 3.65, 7.45], "O21": [5.06, 1.32, 9.52], "O22": [7.92, 8.37, 1.56], "O23": [2.5, 5.04, 3.43], "O24": [4.96, 10.0, 1.11], "O25": [2.21, 4.19, 0.99], "O26": [0.69, 2.37, -0.25], "O27": [0.73, 9.95, 4.07], "O28": [0.64, 6.53, 1.48], "O29": [8.57, 1.56, 2.5], "O30": [10.12, 5.06, 4.32], "O31": [0.73, 7.97, 10.87], "O32": [3.21, 3.15, 10.12], "O33": [4.71, 0.4, 5.49], "O34": [3.58, 7.67, 10.35], "O35": [8.69, 6.06, 6.06], "O36": [5.48, 9.4, 3.85], "O37": [2.67, 9.38, 2.21], "O38": [9.8, 10.63, 6.08], "O39": [6.49, 1.42, 3.72], "O40": [2.38, 7.22, 7.5], "O41": [5.49, 8.11, 7.44], "O42": [6.31, 1.74, 0.93], "O43": [1.35, 2.84, 3.07], "O44": [0.28, 8.41, 6.22], "O45": [6.96, 8.01, 5.37], "O46": [8.93, 7.3, 3.62], "O47": [3.3, 7.43, 4.28], "O48": [8.22, 8.9, 7.86], "O49": [6.65, 3.68, 10.05], "O50": [3.56, 2.24, 7.54], "O51": [9.72, -0.35, 8.96], "O52": [9.34, 9.4, 11.16], "O53": [7.37, 5.11, 3.98], "O54": [0.77, 3.35, 5.64], "O55": [2.47, 0.75, 9.19], "O56": [6.58, 3.38, 6.86], "O57": [9.16, 0.73, 11.39], "O58": [6.99, 6.0, 8.78], "O59": [2.14, 1.23, 4.93], "O60": [10.07, 3.92, 1.77], "O61": [9.07, 3.21, 11.47], "O62": [11.26, 11.65, 2.22], "O63": [9.76, 5.94, 11.79], "O64": [7.19, 10.71, 2.08], "O65": [4.05, 1.13, 2.92], "O66": [3.71, 9.79, 6.68], "O67": [3.67, 7.16, 1.07], "O68": [7.88, 1.68, 8.68], "O69": [7.44, 4.88, 1.45], "O70": [4.62, 10.0, 9.46], "O71": [3.1, 1.89, 0.81], "O72": [10.48, 1.61, 4.68], "Si73": [2.78, 5.98, 4.74], "Si74": [9.98, 10.76, 10.54], "Si75": [8.7, 5.94, 4.43], "Si76": [4.84, 7.13, 11.24], "Si77": [7.92, 2.66, 7.37], "Si78": [7.03, 1.06, 2.18], "Si79": [4.93, 1.39, 4.27], "Si80": [2.52, 2.94, 11.58], "Si81": [6.42, 5.31, 2.64], "Si82": [0.9, 2.18, 4.51], "Si83": [8.86, 4.54, 0.78], "Si84": [5.93, 5.01, 9.49], "Si85": [1.97, 10.68, 10.0], "Si86": [0.98, 7.07, 6.77], "Si87": [5.77, 11.04, 9.24], "Si88": [3.6, 1.94, 9.15], "Si89": [0.27, 9.91, 5.64], "Si90": [10.96, 10.26, 3.03], "Zr91": [4.66, 3.81, 6.65], "Zr92": [7.49, 2.06, 10.69], "Zr93": [2.79, 0.36, 6.58], "Zr94": [4.33, 8.17, 2.81], "Zr95": [1.81, 8.16, 0.52], "Zr96": [3.41, 11.06, 1.43], "Zr97": [10.44, 4.83, 6.52], "Zr98": [10.13, 1.74, 1.04], "Zr99": [8.72, 0.71, 4.54], "Zr100": [6.85, 9.54, 0.31], "Zr101": [3.47, 3.27, 2.59], "Zr102": [7.64, 8.94, 3.62], "Zr103": [3.64, 8.48, 8.39], "Zr104": [9.83, 7.77, 0.8], "Zr105": [5.68, 9.64, 5.95], "Zr106": [8.45, 10.87, 7.6], "Zr107": [7.38, 7.28, 7.28], "Nb108": [0.59, 4.82, 2.38]}}, "gap_in_hse06_ev": 5.5, "gap_in_r2scan_ev": 4.24, "levels": [{"charges": "+1/0", "above_valence_edge_in_hse06_ev": 3.17, "below_conduction_edge_in_hse06_ev": 2.33, "above_valence_edge_in_r2scan_ev": 2.47}, {"charges": "0/−1", "above_valence_edge_in_hse06_ev": 4.64, "below_conduction_edge_in_hse06_ev": 0.86, "above_valence_edge_in_r2scan_ev": 3.85}], "vertical_levels": [{"from_charge": "+1", "to_charge": "0", "above_valence_edge_in_hse06_ev": 4.42, "below_conduction_edge_in_hse06_ev": 1.07}, {"from_charge": "0", "to_charge": "+1", "above_valence_edge_in_hse06_ev": 1.83, "below_conduction_edge_in_hse06_ev": 3.67}, {"from_charge": "−1", "to_charge": "0", "above_valence_edge_in_hse06_ev": 3.22, "below_conduction_edge_in_hse06_ev": 2.27}], "u_by_charge_in_hse06_ev": {"0": 1.47}, "states_in_hse06": [{"charge": "+1", "unpaired_electrons": 0, "lowest_of_the_charges_tried_at_fermi_levels": "below 3.17 eV", "formation_energy_in_r2scan_ev": 0.45, "correction_included_in_hse06_ev": 0.13, "bonds_of_the_added_Nb": "O at 1.74, O at 1.96, O at 2.03, O at 2.12, O at 2.14, O at 2.16 Å", "unpaired_electrons_tried_in_either_method": [0], "starts": {"HSE06": 1, "r²SCAN": 7}, "largest_force_ev_per_angstrom": 0.035, "relaxed_positions_of_atoms_that_moved_over_0.15_angstrom": {"O8": [6.19, 8.09, 11.36], "O9": [11.27, 8.96, 2.01], "O13": [6.97, -0.27, 10.17], "O19": [2.73, 10.46, 11.38], "O23": [2.29, 5.02, 3.46], "O24": [5.09, 10.46, 0.75], "O25": [2.01, 4.23, 1.05], "O28": [0.19, 6.25, 1.75], "O31": [0.83, 7.74, 11.02], "O34": [3.7, 7.76, 10.32], "O37": [2.9, 9.44, 2.1], "O71": [3.1, 2.03, 0.87], "Si73": [2.64, 5.94, 4.78], "Zr95": [1.98, 8.43, 0.33], "Zr96": [3.54, 11.2, 1.38], "Nb108": [0.46, 4.69, 2.45]}}, {"charge": "0", "unpaired_electrons": 1, "carriers": "on or beside the defect", "lowest_of_the_charges_tried_at_fermi_levels": "above 3.17 eV and below 4.64 eV", "formation_energy_in_r2scan_ev": 2.92, "bonds_of_the_added_Nb": "O at 1.80, O at 2.12, O at 2.17, O at 2.18, O at 2.19, O at 2.19 Å", "atoms_with_most_spin": [{"atom": "Nb108", "spin": 0.83}], "unpaired_electrons_tried_in_either_method": [1], "starts": {"HSE06": 1, "r²SCAN": 9}, "largest_force_ev_per_angstrom": 0.039, "relaxed_positions_of_atoms_that_moved_over_0.15_angstrom": {"O24": [5.01, 10.39, 0.82], "O28": [0.76, 6.44, 1.61], "O37": [2.81, 9.34, 2.18], "Zr94": [4.28, 8.02, 2.89]}}, {"charge": "−1", "unpaired_electrons": 2, "carriers": "on or beside the defect", "lowest_of_the_charges_tried_at_fermi_levels": "above 4.64 eV", "formation_energy_in_r2scan_ev": 6.77, "correction_included_in_hse06_ev": 0.16, "bonds_of_the_added_Nb": "O at 2.02, O at 2.15, O at 2.20, O at 2.21, O at 2.23, O at 2.27 Å", "atoms_with_most_spin": [{"atom": "Nb108", "spin": 1.57}], "other_minima": [{"uncorrected_energy_over_this_in_hse06_ev": 0.21, "unpaired_electrons": 0}], "unpaired_electrons_tried_in_either_method": [0, 2], "starts": {"HSE06": 2, "r²SCAN": 15}, "largest_force_ev_per_angstrom": 0.031}]}